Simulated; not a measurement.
{"property": "migration barrier, by several methods", "host": "HfSiO4", "host_structure": "zircon-type", "defect": "interstitial F", "charge": -1, "unpaired_electrons": 0, "definition": "The highest point of the lowest path that was found on which the guest can travel without end in at least one direction, counted from the defect's lowest form (a form is a relaxed local minimum), at a fixed charge and spin. As for diffusion in equilibrium, the path needn't pass through that form, though a guest that starts there has to get out of it first. The guest may take a host atom's site while that atom stays beside it (within 3.3 Å for the lowest form, unless the path has a lower one, and about 4.7 Å on the way, or 0.3 Å more in the larger cell). It leaves out the energy to form the defect, and any trapping at others. That path is r²SCAN's, for travel along [0 0 1]. A rough first look in r²SCAN tried the charges +1 and −1. This one was taken as the lowest of those over part of the gap. It needn't be the stable one at a given Fermi level.", "in_every_method": "The structures are r²SCAN's, in fixed supercells on the host's r²SCAN lattice, and the other methods' values are at those. A method shares the doubts of those that it builds on. There is no zero-point, thermal or spin–orbit term, and the two functionals have no added dispersion term. The values are for supercells with no spin polarisation, and a state with opposite moments on two parts of the defect can be lower. A charged cell has a uniform background, and no correction, which would nearly cancel in a barrier.", "check_against_measurements": "The only measured barriers of interstitials in oxides were of H, Li and He in TiO₂, SnO₂ and In₂O₃. The methods agreed far better with each other than with those. The search can miss a lower form or path, which no later method would mend, and a measured barrier can include trapping or be along a harder direction.", "methods": [{"method": "r²SCAN", "program": "dft", "how": "Plane-wave PAW DFT, on the host's r²SCAN lattice, with the supercell fixed and all atoms free. Forms were relaxed from many starts and joined by climbing-image elastic bands, in r²SCAN at 420 eV, in 96 sites with one mean-value k-point. The search then went on from its low forms and hops in 324 sites with the Γ point. In all it took 83 relaxations and 63 bands in r²SCAN. r²SCAN's barrier is from single points on the deciding structures, at 520 eV with one mean-value k-point. Those runs were made earlier, and aren't among the times below.", "known_error": "It missed 5 measured barriers in oxides by 0.42 eV on average (at worst 1.16 too low).", "barrier_eV": 0.07}, {"method": "HSE06", "program": "dft", "how": "r²SCAN's value, plus the change from r²SCAN to HSE06 in self-consistent single points, in 96 sites at 520 eV with one mean-value k-point.", "known_error": "It missed 5 measured barriers in oxides by 0.44 eV on average (at worst 1.17 too low).", "doubts": ["Some of these results are doubtful; see the notes after them."], "barrier_eV": 0.01, "notes_on_the_results": {"doubts": ["In this method r²SCAN's two structures are level within 0.03 eV, so they probably aren't its own minimum and saddle, and its own barrier may be higher."]}}, {"method": "RPA+ on r²SCAN's orbitals", "program": "dft", "how": "r²SCAN's value, plus the change from r²SCAN to exact exchange with random-phase correlation and a local short-range correction, evaluated once on r²SCAN's orbitals. That is for the whole cell of 96 sites at 500 eV, without the cores' correlation, at the one k-point (½, ½, 0).", "known_error": "It missed 5 measured barriers in oxides by 0.47 eV on average (at worst 1.16 too low). Another k-point moved its change by up to 0.24 eV in a test with a small gap, and by 0.03 or less in four others.", "barrier_eV": 0.05, "each_run_with_its_scf": ["29.6 minutes on 32 vCPUs, with 29 GiB", "30.8 minutes on 32 vCPUs, with 29 GiB"]}, {"method": "RPA+ on HSE06's orbitals", "program": "dft", "how": "HSE06's value, plus the change from HSE06 to exact exchange with random-phase correlation and a local short-range correction, evaluated once on HSE06's orbitals. That is for the whole cell of 96 sites at 500 eV, without the cores' correlation, at the one k-point (½, ½, 0).", "known_error": "It missed 5 measured barriers in oxides by 0.47 eV on average (at worst 1.16 too low). Other k-points moved its change by up to 0.05 eV in five hops in Si and Ge.", "barrier_eV": 0.06, "each_run_with_its_scf": ["35.2 minutes on 32 vCPUs, with 42 GiB", "39.5 minutes on 32 vCPUs, with 42 GiB"]}, {"method": "CCSD(T) embedded in RPA+", "program": "dft", "how": "The value in RPA+ on HSE06's orbitals, plus the change when coupled cluster with singles, doubles and perturbative triples replaces it for 92 electrons on and around 1 F, 2 Si, 5 O and 2 Hf, in the same cell and at the same k-point. It keeps about 8 to 11 virtual natural orbitals for each occupied one, with an MP2 correction for more. The rest of the crystal stays in RPA+.", "known_error": "It missed 5 measured barriers in oxides by 0.46 eV on average (at worst 1.13 too low). A larger region or more virtual orbitals moved it by up to 0.03 eV in five simple closed-shell hops.", "barrier_eV": 0.06, "each_run_with_its_scf_and_rpa": ["159.4 minutes on 60 vCPUs, with 66 GiB", "174.9 minutes on 60 vCPUs, with 64 GiB"]}], "warnings_in_those_runs": {"correlation_precision": "With these settings, the correlated method runs partly below double precision."}, "structures": {"about": "r²SCAN's places in the smaller cell, in Å, of the atoms near the change, at the minimum and then at the saddle, where like atoms are paired by nearness. The saddle needn't lie beside the minimum, so the arrows needn't show a single hop, and an atom's periodic image may be nearer to the guest than the place that is shown. A star marks CCSD(T)'s region.", "unit_cell_ang": [[6.582, 0.0, 0.0], [0.0, 6.582, 0.0], [0.0, 0.0, 5.971]], "supercell_ang": [[-6.582, 6.582, 5.971], [6.582, -6.582, 5.971], [6.582, 6.582, -5.971]], "atoms": ["F* 0.00 0.00 0.00 → 0.02 1.02 -0.33", "Si* 1.69 1.91 -0.71 → 1.51 1.83 -0.73", "O* 0.43 1.89 -1.76 → 0.50 2.25 -2.03", "Hf* 1.55 -1.33 0.72 → 1.67 -1.35 0.76", "Hf* -1.56 -1.34 -0.69 → -1.66 -1.35 -0.71", "Si* -1.71 1.91 0.74 → -1.69 1.83 0.75", "O* 2.06 0.79 0.40 → 2.07 0.69 0.41", "O* -2.07 0.78 -0.36 → -2.16 0.65 -0.27", "O* 0.44 -1.82 -1.26 → 0.45 -1.41 -1.13", "O* -0.45 -1.80 1.29 → -0.44 -1.33 1.18", "O -0.45 1.88 1.79 → -0.49 1.84 1.88", "O -1.64 3.16 -0.31 → -1.63 3.08 -0.32", "O 1.62 3.16 0.34 → 1.56 3.08 0.35", "Hf -1.68 1.92 -2.21 → -1.63 1.92 -2.22", "O -1.56 -0.16 -2.61 → -1.60 -0.15 -2.62", "O 1.55 -0.16 2.65 → 1.64 -0.17 2.69", "Si 1.65 -1.48 -2.25 → 1.64 -1.39 -2.22", "Hf 1.67 1.92 2.24 → 1.66 1.89 2.23", "Si -1.67 -1.47 2.29 → -1.65 -1.40 2.26", "O 2.85 1.94 -1.84 → 2.81 1.85 -1.80"]}, "run_times": ["r²SCAN single point, in the DFT code, 2 runs (97 atoms): 11 to 12 s each on 16 vCPUs (AMD EPYC).", "HSE06 single point, in the DFT code, 2 runs (97 atoms): 58 s each on 16 vCPUs (AMD EPYC).", "RPA+ single point on r²SCAN's orbitals, in the DFT code, 2 runs (97 atoms): 1,775 to 1,848 s each on 32 vCPUs (AMD EPYC).", "RPA+ single point on HSE06's orbitals, in the DFT code, 2 runs (97 atoms): 2,117 to 2,368 s each on 32 vCPUs (AMD EPYC).", "CCSD(T) within RPA+ single point on HSE06's orbitals, in the DFT code, 2 runs (97 atoms): 9,567 to 10,493 s each on 60 vCPUs (Intel Xeon)."]}